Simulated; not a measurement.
{"series": "A free film of ZrO2, 6 layers of cations thick, with 8 in each, at its crystal's own lattice, doped with 1 × (2 La for Zr and 1 O vacancy) in the cell", "what_changes": "the phase and its face", "about": "These values are gathered from the members' own records, and the series may have further members that aren't given here. A pair of members is compared in the methods that have both. The methods disagree on it if two put it in opposite orders, each by more than any stated margin, and it's otherwise too close to tell if one is within that margin. Signs are counted likewise. A percentage is null where the mean size is within the margin. Agreement between methods doesn't show that they're right.", "quantities": [{"quantity": "the segregation energy from the middle to the top layer, in eV for each atom of the first-named dopant", "methods_and_checks": ["Single points, in VASP unless another code is named, on r²SCAN+rVV10 structures that the learned potential PET-MAD searched, at 0 K with static nuclei. One-shot HSE06 is HSE06's energy and levels on r²SCAN+rVV10's orbitals, without self-consistency. Each member is in the lowest form that was found to keep its phase and its dopants' depth, and their sites in those needn't be alike. r²SCAN+rVV10's segregation energies, against 4 estimated from annealed surfaces (Y in ZrO2 and Al2O3, Ca in MgO and Mg in Al2O3): 143% off on average (our mark is 50%), and 3 are too large in size; 4 of 4 have the right sign. This missed our marks. Their trends across dopants, and the solution energies, are unchecked. A search with twice the effort, from another seed, found a lower form, by over 0.05 eV a cell, in 3 of 35 of the dopants' depths that keep their phase. The largest gain was 1.05 eV a cell, or 70% of their mean solution energy."], "members": [{"member": "monoclinic (P2₁/c), (-111)", "r²SCAN+rVV10": -1.705, "r²SCAN": -1.682, "PBEsol": -1.601, "LDA": -1.668, "one-shot HSE06": -1.696}, {"member": "polar orthorhombic (Pca2₁), (111), with 2 × (OH⁻ added on the polarisation's positive face and H⁺ added on its negative one)", "note": "Its record lists doubts. Its top is the polarisation's negative face.", "r²SCAN+rVV10": -1.593, "r²SCAN": -1.574, "PBEsol": -1.443, "LDA": -1.458}, {"member": "tetragonal (P4₂/nmc), (101)", "note": "Its record lists doubts.", "r²SCAN+rVV10": -1.722, "r²SCAN": -1.698, "PBEsol": -1.53, "LDA": -1.58, "one-shot HSE06": -1.681}], "agreement": {"margin": 0.03, "all methods": {"on_each_member's_sign": {"agree": 3, "disagree": 0}, "on_each_pair's_order": {"agree": 2, "disagree": 0, "too_close_to_tell": 1}}, "r²SCAN against r²SCAN+rVV10": {"on_each_member's_sign": {"agree": 3, "disagree": 0}, "on_each_pair's_order": {"agree": 2, "disagree": 0, "too_close_to_tell": 1}, "mean_difference": 0.022, "mean_absolute_difference_as_percent_of_the_mean_size": 1.3, "mean_absolute_difference_in_changes_between_members_as_percent_of_their_mean_size": 3.9}, "PBEsol against r²SCAN+rVV10": {"on_each_member's_sign": {"agree": 3, "disagree": 0}, "on_each_pair's_order": {"agree": 2, "disagree": 0, "too_close_to_tell": 1}, "mean_difference": 0.149, "mean_absolute_difference_as_percent_of_the_mean_size": 8.9, "mean_absolute_difference_in_changes_between_members_as_percent_of_their_mean_size": 68.2}, "LDA against r²SCAN+rVV10": {"on_each_member's_sign": {"agree": 3, "disagree": 0}, "on_each_pair's_order": {"agree": 2, "disagree": 0, "too_close_to_tell": 1}, "mean_difference": 0.105, "mean_absolute_difference_as_percent_of_the_mean_size": 6.3, "mean_absolute_difference_in_changes_between_members_as_percent_of_their_mean_size": 81.4}, "one-shot HSE06 against r²SCAN+rVV10": {"on_each_member's_sign": {"agree": 2, "disagree": 0}, "on_each_pair's_order": {"agree": 0, "disagree": 0, "too_close_to_tell": 1}, "mean_difference": 0.025, "mean_absolute_difference_as_percent_of_the_mean_size": 1.5, "mean_absolute_difference_in_changes_between_members_as_percent_of_their_mean_size": null}}}, {"quantity": "the segregation energy from the middle to the second layer, in eV for each atom of the first-named dopant", "methods_and_checks": ["Single points, in VASP unless another code is named, on r²SCAN+rVV10 structures that the learned potential PET-MAD searched, at 0 K with static nuclei. One-shot HSE06 is HSE06's energy and levels on r²SCAN+rVV10's orbitals, without self-consistency. Each member is in the lowest form that was found to keep its phase and its dopants' depth, and their sites in those needn't be alike. r²SCAN+rVV10's segregation energies, against 4 estimated from annealed surfaces (Y in ZrO2 and Al2O3, Ca in MgO and Mg in Al2O3): 143% off on average (our mark is 50%), and 3 are too large in size; 4 of 4 have the right sign. This missed our marks. Their trends across dopants, and the solution energies, are unchecked. A search with twice the effort, from another seed, found a lower form, by over 0.05 eV a cell, in 3 of 35 of the dopants' depths that keep their phase. The largest gain was 1.05 eV a cell, or 70% of their mean solution energy."], "members": [{"member": "monoclinic (P2₁/c), (-111)", "r²SCAN+rVV10": -0.157, "r²SCAN": -0.168, "PBEsol": -0.213, "LDA": -0.257, "one-shot HSE06": -0.215}, {"member": "tetragonal (P4₂/nmc), (101)", "note": "Its record lists doubts.", "r²SCAN+rVV10": -0.717, "r²SCAN": -0.728, "PBEsol": -0.646, "LDA": -0.613, "one-shot HSE06": -0.72}], "agreement": {"margin": 0.03, "all methods": {"on_each_member's_sign": {"agree": 2, "disagree": 0}, "on_each_pair's_order": {"agree": 1, "disagree": 0}}, "r²SCAN against r²SCAN+rVV10": {"on_each_member's_sign": {"agree": 2, "disagree": 0}, "on_each_pair's_order": {"agree": 1, "disagree": 0}, "mean_difference": -0.011, "mean_absolute_difference_as_percent_of_the_mean_size": 2.5, "mean_absolute_difference_in_changes_between_members_as_percent_of_their_mean_size": 0.0}, "PBEsol against r²SCAN+rVV10": {"on_each_member's_sign": {"agree": 2, "disagree": 0}, "on_each_pair's_order": {"agree": 1, "disagree": 0}, "mean_difference": 0.0075, "mean_absolute_difference_as_percent_of_the_mean_size": 14.5, "mean_absolute_difference_in_changes_between_members_as_percent_of_their_mean_size": 22.7}, "LDA against r²SCAN+rVV10": {"on_each_member's_sign": {"agree": 2, "disagree": 0}, "on_each_pair's_order": {"agree": 1, "disagree": 0}, "mean_difference": 0.002, "mean_absolute_difference_as_percent_of_the_mean_size": 23.3, "mean_absolute_difference_in_changes_between_members_as_percent_of_their_mean_size": 36.4}, "one-shot HSE06 against r²SCAN+rVV10": {"on_each_member's_sign": {"agree": 2, "disagree": 0}, "on_each_pair's_order": {"agree": 1, "disagree": 0}, "mean_difference": -0.0305, "mean_absolute_difference_as_percent_of_the_mean_size": 7.0, "mean_absolute_difference_in_changes_between_members_as_percent_of_their_mean_size": 9.8}}}, {"quantity": "the segregation energy from the second to the top layer, in eV for each atom of the first-named dopant", "methods_and_checks": ["Single points, in VASP unless another code is named, on r²SCAN+rVV10 structures that the learned potential PET-MAD searched, at 0 K with static nuclei. One-shot HSE06 is HSE06's energy and levels on r²SCAN+rVV10's orbitals, without self-consistency. Each member is in the lowest form that was found to keep its phase and its dopants' depth, and their sites in those needn't be alike. r²SCAN+rVV10's segregation energies, against 4 estimated from annealed surfaces (Y in ZrO2 and Al2O3, Ca in MgO and Mg in Al2O3): 143% off on average (our mark is 50%), and 3 are too large in size; 4 of 4 have the right sign. This missed our marks. Their trends across dopants, and the solution energies, are unchecked. A search with twice the effort, from another seed, found a lower form, by over 0.05 eV a cell, in 3 of 35 of the dopants' depths that keep their phase. The largest gain was 1.05 eV a cell, or 70% of their mean solution energy."], "members": [{"member": "monoclinic (P2₁/c), (-111)", "r²SCAN+rVV10": -1.549, "r²SCAN": -1.514, "PBEsol": -1.388, "LDA": -1.411, "one-shot HSE06": -1.48}, {"member": "tetragonal (P4₂/nmc), (101)", "note": "Its record lists doubts.", "r²SCAN+rVV10": -1.005, "r²SCAN": -0.97, "PBEsol": -0.884, "LDA": -0.967, "one-shot HSE06": -0.961}], "agreement": {"margin": 0.03, "all methods": {"on_each_member's_sign": {"agree": 2, "disagree": 0}, "on_each_pair's_order": {"agree": 1, "disagree": 0}}, "r²SCAN against r²SCAN+rVV10": {"on_each_member's_sign": {"agree": 2, "disagree": 0}, "on_each_pair's_order": {"agree": 1, "disagree": 0}, "mean_difference": 0.035, "mean_absolute_difference_as_percent_of_the_mean_size": 2.7, "mean_absolute_difference_in_changes_between_members_as_percent_of_their_mean_size": 0.0}, "PBEsol against r²SCAN+rVV10": {"on_each_member's_sign": {"agree": 2, "disagree": 0}, "on_each_pair's_order": {"agree": 1, "disagree": 0}, "mean_difference": 0.141, "mean_absolute_difference_as_percent_of_the_mean_size": 11.0, "mean_absolute_difference_in_changes_between_members_as_percent_of_their_mean_size": 7.4}, "LDA against r²SCAN+rVV10": {"on_each_member's_sign": {"agree": 2, "disagree": 0}, "on_each_pair's_order": {"agree": 1, "disagree": 0}, "mean_difference": 0.088, "mean_absolute_difference_as_percent_of_the_mean_size": 6.9, "mean_absolute_difference_in_changes_between_members_as_percent_of_their_mean_size": 18.4}, "one-shot HSE06 against r²SCAN+rVV10": {"on_each_member's_sign": {"agree": 2, "disagree": 0}, "on_each_pair's_order": {"agree": 1, "disagree": 0}, "mean_difference": 0.0565, "mean_absolute_difference_as_percent_of_the_mean_size": 4.4, "mean_absolute_difference_in_changes_between_members_as_percent_of_their_mean_size": 4.6}}}, {"quantity": "the solution energy in the middle, against the dopants' and the host's own compounds, in eV for each atom of the first-named dopant", "methods_and_checks": ["Single points, in VASP unless another code is named, on r²SCAN+rVV10 structures that the learned potential PET-MAD searched, at 0 K with static nuclei. One-shot HSE06 is HSE06's energy and levels on r²SCAN+rVV10's orbitals, without self-consistency. Each member is in the lowest form that was found to keep its phase and its dopants' depth, and their sites in those needn't be alike. r²SCAN+rVV10's segregation energies, against 4 estimated from annealed surfaces (Y in ZrO2 and Al2O3, Ca in MgO and Mg in Al2O3): 143% off on average (our mark is 50%), and 3 are too large in size; 4 of 4 have the right sign. This missed our marks. Their trends across dopants, and the solution energies, are unchecked. A search with twice the effort, from another seed, found a lower form, by over 0.05 eV a cell, in 3 of 35 of the dopants' depths that keep their phase. The largest gain was 1.05 eV a cell, or 70% of their mean solution energy."], "members": [{"member": "monoclinic (P2₁/c), (-111)", "r²SCAN+rVV10": 1.037, "r²SCAN": 1.032, "PBEsol": 0.895, "LDA": 0.849, "one-shot HSE06": 0.959}, {"member": "polar orthorhombic (Pca2₁), (111), with 2 × (OH⁻ added on the polarisation's positive face and H⁺ added on its negative one)", "note": "Its record lists doubts. Its top is the polarisation's negative face.", "r²SCAN+rVV10": 0.607, "r²SCAN": 0.588, "PBEsol": 0.452, "LDA": 0.395, "one-shot HSE06": 0.523}, {"member": "tetragonal (P4₂/nmc), (101)", "note": "Its record lists doubts.", "r²SCAN+rVV10": 0.381, "r²SCAN": 0.333, "PBEsol": 0.189, "LDA": 0.211, "one-shot HSE06": 0.223}], "agreement": {"margin": 0.03, "all methods": {"on_each_member's_sign": {"agree": 3, "disagree": 0}, "on_each_pair's_order": {"agree": 3, "disagree": 0}}, "r²SCAN against r²SCAN+rVV10": {"on_each_member's_sign": {"agree": 3, "disagree": 0}, "on_each_pair's_order": {"agree": 3, "disagree": 0}, "mean_difference": -0.024, "mean_absolute_difference_as_percent_of_the_mean_size": 3.6, "mean_absolute_difference_in_changes_between_members_as_percent_of_their_mean_size": 6.6}, "PBEsol against r²SCAN+rVV10": {"on_each_member's_sign": {"agree": 3, "disagree": 0}, "on_each_pair's_order": {"agree": 3, "disagree": 0}, "mean_difference": -0.163, "mean_absolute_difference_as_percent_of_the_mean_size": 24.1, "mean_absolute_difference_in_changes_between_members_as_percent_of_their_mean_size": 7.6}, "LDA against r²SCAN+rVV10": {"on_each_member's_sign": {"agree": 3, "disagree": 0}, "on_each_pair's_order": {"agree": 3, "disagree": 0}, "mean_difference": -0.19, "mean_absolute_difference_as_percent_of_the_mean_size": 28.1, "mean_absolute_difference_in_changes_between_members_as_percent_of_their_mean_size": 6.4}, "one-shot HSE06 against r²SCAN+rVV10": {"on_each_member's_sign": {"agree": 3, "disagree": 0}, "on_each_pair's_order": {"agree": 3, "disagree": 0}, "mean_difference": -0.107, "mean_absolute_difference_as_percent_of_the_mean_size": 15.8, "mean_absolute_difference_in_changes_between_members_as_percent_of_their_mean_size": 12.2}}}, {"quantity": "the solution energy in the top layer, against the dopants' and the host's own compounds, in eV for each atom of the first-named dopant", "methods_and_checks": ["Single points, in VASP unless another code is named, on r²SCAN+rVV10 structures that the learned potential PET-MAD searched, at 0 K with static nuclei. One-shot HSE06 is HSE06's energy and levels on r²SCAN+rVV10's orbitals, without self-consistency. Each member is in the lowest form that was found to keep its phase and its dopants' depth, and their sites in those needn't be alike. r²SCAN+rVV10's segregation energies, against 4 estimated from annealed surfaces (Y in ZrO2 and Al2O3, Ca in MgO and Mg in Al2O3): 143% off on average (our mark is 50%), and 3 are too large in size; 4 of 4 have the right sign. This missed our marks. Their trends across dopants, and the solution energies, are unchecked. A search with twice the effort, from another seed, found a lower form, by over 0.05 eV a cell, in 3 of 35 of the dopants' depths that keep their phase. The largest gain was 1.05 eV a cell, or 70% of their mean solution energy."], "members": [{"member": "monoclinic (P2₁/c), (-111)", "r²SCAN+rVV10": -0.668, "r²SCAN": -0.651, "PBEsol": -0.706, "LDA": -0.819, "one-shot HSE06": -0.736}, {"member": "polar orthorhombic (Pca2₁), (111), with 2 × (OH⁻ added on the polarisation's positive face and H⁺ added on its negative one)", "note": "Its record lists doubts. Its top is the polarisation's negative face.", "r²SCAN+rVV10": -0.986, "r²SCAN": -0.986, "PBEsol": -0.991, "LDA": -1.063}, {"member": "tetragonal (P4₂/nmc), (101)", "note": "Its record lists doubts.", "r²SCAN+rVV10": -1.341, "r²SCAN": -1.365, "PBEsol": -1.341, "LDA": -1.369, "one-shot HSE06": -1.457}], "agreement": {"margin": 0.03, "all methods": {"on_each_member's_sign": {"agree": 3, "disagree": 0}, "on_each_pair's_order": {"agree": 3, "disagree": 0}}, "r²SCAN against r²SCAN+rVV10": {"on_each_member's_sign": {"agree": 3, "disagree": 0}, "on_each_pair's_order": {"agree": 3, "disagree": 0}, "mean_difference": -0.00233, "mean_absolute_difference_as_percent_of_the_mean_size": 1.4, "mean_absolute_difference_in_changes_between_members_as_percent_of_their_mean_size": 6.1}, "PBEsol against r²SCAN+rVV10": {"on_each_member's_sign": {"agree": 3, "disagree": 0}, "on_each_pair's_order": {"agree": 3, "disagree": 0}, "mean_difference": -0.0143, "mean_absolute_difference_as_percent_of_the_mean_size": 1.4, "mean_absolute_difference_in_changes_between_members_as_percent_of_their_mean_size": 5.6}, "LDA against r²SCAN+rVV10": {"on_each_member's_sign": {"agree": 3, "disagree": 0}, "on_each_pair's_order": {"agree": 3, "disagree": 0}, "mean_difference": -0.0853, "mean_absolute_difference_as_percent_of_the_mean_size": 8.5, "mean_absolute_difference_in_changes_between_members_as_percent_of_their_mean_size": 18.3}, "one-shot HSE06 against r²SCAN+rVV10": {"on_each_member's_sign": {"agree": 2, "disagree": 0}, "on_each_pair's_order": {"agree": 1, "disagree": 0}, "mean_difference": -0.092, "mean_absolute_difference_as_percent_of_the_mean_size": 9.2, "mean_absolute_difference_in_changes_between_members_as_percent_of_their_mean_size": 7.1}}}, {"quantity": "the change in the top's vacuum level over the bottom's, with the dopants in the top layer, in eV", "methods_and_checks": [{"for": ["monoclinic (P2₁/c), (-111)", "tetragonal (P4₂/nmc), (101)"], "about": "Single points, in VASP unless another code is named, on r²SCAN+rVV10 structures that the learned potential PET-MAD searched, at 0 K with static nuclei. One-shot HSE06 is HSE06's energy and levels on r²SCAN+rVV10's orbitals, without self-consistency. Each member is in the lowest form that was found to keep its phase and its dopants' depth, and their sites in those needn't be alike. It hasn't been checked against measurements. A search with twice the effort, from another seed, found a lower form, by over 0.05 eV a cell, in 3 of 35 of the dopants' depths that keep their phase. The largest gain was 1.05 eV a cell, or 70% of their mean solution energy. A doped film often has several nearly tied forms, and which is lowest can change the vacuum's step by 1 eV, or as much as its whole size."}, {"for": ["polar orthorhombic (Pca2₁), (111), with 2 × (OH⁻ added on the polarisation's positive face and H⁺ added on its negative one)"], "about": "Single points, in VASP unless another code is named, on r²SCAN+rVV10 structures that the learned potential PET-MAD searched, at 0 K with static nuclei. One-shot HSE06 is HSE06's energy and levels on r²SCAN+rVV10's orbitals, without self-consistency. Each member is in the lowest form that was found to keep its phase and its dopants' depth, and their sites in those needn't be alike. It hasn't been checked against measurements. A search with twice the effort, from another seed, found a lower form, by over 0.05 eV a cell, in 3 of 35 of the dopants' depths that keep their phase. The largest gain was 1.05 eV a cell, or 70% of their mean solution energy. With hydrogen on the faces, the levels depend on which of several nearly tied arrangements is lowest. In 33 of our first 94 watered films with several forms, those within 0.1 eV of each other differed by over 0.5 eV in the vacuum's step, and by up to 1.9 eV, or 30% of an ionisation energy. A doped film often has several nearly tied forms, and which is lowest can change the vacuum's step by 1 eV, or as much as its whole size."}], "members": [{"member": "monoclinic (P2₁/c), (-111)", "r²SCAN+rVV10": -0.75, "r²SCAN": -0.75, "PBEsol": -0.73, "LDA": -0.73}, {"member": "polar orthorhombic (Pca2₁), (111), with 2 × (OH⁻ added on the polarisation's positive face and H⁺ added on its negative one)", "note": "Its record lists doubts. Its top is the polarisation's negative face.", "r²SCAN+rVV10": -0.56, "r²SCAN": -0.56, "PBEsol": -0.55, "LDA": -0.55}, {"member": "tetragonal (P4₂/nmc), (101)", "note": "Its record lists doubts.", "r²SCAN+rVV10": -0.67, "r²SCAN": -0.67, "PBEsol": -0.64, "LDA": -0.65}], "agreement": {"margin": 0.05, "all methods": {"on_each_member's_sign": {"agree": 3, "disagree": 0}, "on_each_pair's_order": {"agree": 3, "disagree": 0}}, "r²SCAN against r²SCAN+rVV10": {"on_each_member's_sign": {"agree": 3, "disagree": 0}, "on_each_pair's_order": {"agree": 3, "disagree": 0}, "mean_difference": 0.0, "mean_absolute_difference_as_percent_of_the_mean_size": 0.0, "mean_absolute_difference_in_changes_between_members_as_percent_of_their_mean_size": 0.0}, "PBEsol against r²SCAN+rVV10": {"on_each_member's_sign": {"agree": 3, "disagree": 0}, "on_each_pair's_order": {"agree": 3, "disagree": 0}, "mean_difference": 0.02, "mean_absolute_difference_as_percent_of_the_mean_size": 3.0, "mean_absolute_difference_in_changes_between_members_as_percent_of_their_mean_size": 10.5}, "LDA against r²SCAN+rVV10": {"on_each_member's_sign": {"agree": 3, "disagree": 0}, "on_each_pair's_order": {"agree": 3, "disagree": 0}, "mean_difference": 0.0167, "mean_absolute_difference_as_percent_of_the_mean_size": 2.5, "mean_absolute_difference_in_changes_between_members_as_percent_of_their_mean_size": 5.3}}}]}